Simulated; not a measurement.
{"formula": "In2NpO6", "space_group": "P4_2/mnm", "property": "orbital make-up of the electronic states", "method": {"name": "r²SCAN+U (U = 1 eV on Np), with Löwdin's projections of the states", "program": "dft", "known_error": "We haven't tested it with a U on an f shell, and without a U another choice of orbitals often changes a share by 10 to 60% of itself, and typically moves a centre by 0.1 eV, or by 0.3 for an early metal's d and 0.7 for a metal's p."}, "notes": ["The DFT code projects the states on free atoms' orbitals, made orthogonal by Löwdin's method, and our own script averages over energy, so counts and shares are approximate.", "A shell's centre is the mean energy of the middle 80% of its filled states, over all its element's atoms, and its marks are the means around their 10% and 90% points. Its count includes its share of the bonds, so a formally empty shell has one too.", "What a shell has below the lowest energy that is counted, as in the 2s bands of N, O and F, is left out, so its count can be short.", "Energies are from the valence-band top, and states are counted down to −12 eV, or −17 for In 5s. A shell may have gaps between its marks, so its centre is a mean and needn't be a level. Weight in a distant band can pull a mark far out, and the centre too.", "The U lowers the filled states of the shell that it acts on and raises the empty ones, so these figures depend on its size.", "In reality the 5f states of Np are much changed by spin–orbit coupling and by correlation, which are left out, so their figures are only a rough guide.", "The shares of the highest filled and the lowest empty state are means over any states that are degenerate with them. Those within 0.3 eV can differ, since a flatter band nearby can outweigh that state.", "The rest of the states lies in shells that aren't named, such as most elements' outer s, or in no orbital, as between the atoms. Most metals' empty p shells aren't projected on, so their neighbours' counts and shares take in part of that weight.", "The d shell of Np is wide enough to take in part of the neighbours' states, so its weight in the filled states can be too high.", "These states are calculated without spin–orbit coupling, which would split In 5p.", "The remaining notes are on the crystal's structure and ground state.", "The ground state's moments on neptunium are the spins alone, without the orbital moments that spin–orbit coupling brings. The real moments on neptunium, and their order, may be quite different, or they may vanish.", "With spin–orbit coupling a gap in r²SCAN+U is usually too narrow, so it needn't be nearer the real one than the gap without.", "r²SCAN+U can choose the wrong magnetic order, or give one to a crystal that really has none."], "caution": "The crystal's structure or ground state is in some doubt; see the notes after the results.", "structure": {"cell": {"a": 4.934, "c": 9.898}, "sites": [["In", "4e", 0, 0, 0.3342], ["Np", "2a", 0, 0, 0], ["O", "4f", 0.297, 0.297, 0], ["O", "8j", 0.307, 0.307, 0.3401]], "relaxed_in": "r²SCAN+U (U = 1 eV on Np)", "starting_structure": "a calculated one from the Alexandria database"}, "values": {"filled_shells": {"In 5s": {"electrons_per_atom": 0.5, "centre_eV": -5.01, "lower_mark_eV": -9.9, "upper_mark_eV": -3.2}, "In 5p": {"electrons_per_atom": 0.7, "centre_eV": -3.16, "lower_mark_eV": -4.4, "upper_mark_eV": -1.4}, "Np 6d": {"electrons_per_atom": 1.6, "centre_eV": -3.23, "lower_mark_eV": -5.1, "upper_mark_eV": -1.7}, "Np 5f": {"electrons_per_atom": 3.5, "centre_eV": -1.38, "lower_mark_eV": -3.2, "upper_mark_eV": -0.3}, "O 2p": {"electrons_per_atom": 4.7, "centre_eV": -2.02, "lower_mark_eV": -4.4, "upper_mark_eV": -0.5}}, "shares_within_0.3_eV_of_the_valence_band_top_percent": {"O 2p": 70, "Np 5f": 25, "the rest": 5}, "shares_within_0.3_eV_of_the_conduction_band_bottom_percent": {"Np 5f": 85, "O 2p": 8, "In 5s": 4, "In 5p": 1, "the rest": 2}, "shares_of_the_highest_filled_state_percent": {"O 2p": 84, "Np 5f": 6, "the rest": 10}, "shares_of_the_lowest_empty_state_percent": {"Np 5f": 92, "In 5s": 6, "O 2p": 1}}, "ground_state": {"method": "r²SCAN+U", "program": "dft", "energy_above_hull_meV_per_atom": 7, "magnetic_order": "antiferromagnetic"}, "notes_on_the_results": {"notes": ["The remaining notes are on the crystal's structure and ground state.", "The electrons with a U may settle in several states, and this is the lowest that a search found in this cell.", "The ground state's band edges weren't searched for again with spin–orbit coupling, so its gap with that may be too wide."]}, "run_times": {"this_property": ["r²SCAN+U single point with density of states (36 atoms, 45 k-points, 396-point k-mesh for the density of states, spin-polarised): 3.5 min on 16 vCPUs (Intel Xeon)."]}}